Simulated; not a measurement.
{"formula": "K2ZrW3O12", "space_group": "R-3m", "property": "electric field gradients and quadrupole couplings", "method": {"name": "r²SCAN", "program": "dft", "known_error": "In our tests on 74 crystals, 83 quadrupole couplings of various elements lay typically 10% from the measured ones, and within 25% four times in five, though small ones can be far off."}, "notes": ["The gradients are for atoms at rest. Vzz is the tensor's principal value of largest size. A coupling is the size of eQVzz/h, for the isotope's tabulated quadrupole moment Q (Stone, IAEA, INDC(NDS)-0833, 2021). A site's number counts its element's sites in the structure's order.", "Spin–orbit coupling is left out, which can move the gradients at and beside W. In our tests it moved some heavy elements' by next to nothing, and Bi's in Bi₂Se₃ by over half.", "We haven't compared a gradient at W with measurement, so the known error doesn't cover it.", "The remaining notes are on the crystal's structure and ground state.", "In a wide-gap oxide of Ti, V, Nb, Ta, Mo or W, the gap in r²SCAN is typically 0 to 15% below the measured edge of absorption, by our tests.", "With spin–orbit coupling a gap in r²SCAN is usually too narrow, so it needn't be nearer the real one than the gap without."], "caution": "Some of these results are doubtful; see the notes after them.", "structure": {"cell": {"a": 7.322, "c": 18.285}, "sites": [["K", "6c", 0, 0, 0.3388], ["Zr", "3a", 0, 0, 0], ["W", "9d", 0.5, 0, 0.5], ["O", "18h", 0.1215, 0.8785, 0.184], ["O", "18h", 0.1336, 0.8664, 0.9336]], "relaxed_in": "r²SCAN", "starting_structure": "a calculated one from the Alexandria database"}, "values": {"sites": {"K": {"Vzz_1e21_V_per_m2": 0.31, "asymmetry": 0.0, "Vzz_axis": "along c", "isotope": "39K", "quadrupole_coupling_size_MHz": 0.451, "highest_NQR_line_MHz": 0.226}, "Zr": {"Vzz_1e21_V_per_m2": -1.03, "asymmetry": 0.0, "isotope": "91Zr", "quadrupole_coupling_size_MHz": 4.38, "highest_NQR_line_MHz": 1.31}, "W": {"Vzz_1e21_V_per_m2": -24.3, "asymmetry": 0.53}, "O1": {"Vzz_1e21_V_per_m2": -3.47, "asymmetry": 0.82, "isotope": "17O", "quadrupole_coupling_size_MHz": 2.15, "highest_NQR_line_MHz": 0.584}, "O2": {"Vzz_1e21_V_per_m2": 0.24, "asymmetry": 0.43, "isotope": "17O", "quadrupole_coupling_size_MHz": 0.15, "highest_NQR_line_MHz": 0.043}}}, "ground_state": {"method": "r²SCAN", "program": "dft", "energy_above_hull_meV_per_atom": 42, "magnetic_order": "none"}, "notes_on_the_results": {"notes": ["Where the asymmetry is near 1, Vzz's sign and axis say little."]}, "run_times": {"this_property": ["r²SCAN single point with electric field gradients (18 atoms, 5×5×5 k-mesh): 19 s on 4 vCPUs (Intel Xeon)."]}}